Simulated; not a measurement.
{"formula": "AlAs", "space_group": "F-43m", "property": "the gap and the moments in HISS, a hybrid with two range separations", "method": {"name": "a middle-range hybrid, starting from the crystal as relaxed in r²SCAN", "program": "dft", "run_in": "HISS", "in_general": "HISS has exact exchange only at middle range (Lucero et al., 2012). Spin–orbit coupling and zero-point motion are left out. Allowing for those, in our tests it usually beat HSE06 in main-group semiconductors above 1.5 eV (tetrahedral ones mostly within 0.3), copper and silver halides, and wide-gap ionic crystals, though there it stays too narrow. Narrower gaps were too wide, and transition-metal oxides' by up to 3 eV. The DFT code gives the levels and the moments, and our own scripts find the band edges among them.", "caveats": ["The authors of HISS fitted its three parameters partly to the band gaps of a small set of solids, and this crystal may have been among them."]}, "notes": ["The DFT code calculated the crystal as relaxed in r²SCAN, with no atom moved, in HISS, which has exact exchange only at middle range, on PBE: at most 36%, where two electrons are 0.8 Å apart, and none where they meet or are far apart."], "structure": {"cell": {"a": 5.678}, "sites": [["Al", "4a", 0, 0, 0], ["As", "4c", 0.25, 0.25, 0.25]], "relaxed_in": "r²SCAN", "starting_structure": "a measured one from the Crystallography Open Database"}, "values": {"band_gap_by_HISS_in_eV": 2.39, "excess_of_the_least_direct_gap_over_the_band_gap_by_HISS_in_eV": 0.96}, "notes_on_the_results": {"notes": ["Band gap (HISS): 2.39 eV, indirect, from Γ to X. The least direct gap is 3.34 eV, at Γ. r²SCAN's own gap is 1.81 eV, and its least direct gap is 2.63 eV."]}, "run_times": {"this_calculation": ["HISS single point with band energies (2 atoms, 6×6×6 k-mesh, bands at 1 k-point): 6 s on 16 vCPUs (Intel Xeon)."]}}